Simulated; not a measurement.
{"formula": "Ra2Cu(OH)6", "space_group": "P2_1/c", "property": "magnetic ground state among collinear orders", "method": {"name": "r²SCAN+U (U = 3 eV on Cu)", "program": "dft", "known_error": "It can choose the wrong order, or give one to a crystal that really has none, and on three antiferromagnets of divalent Cu in our tests, r²SCAN with a U made the strongest coupling 1.3 to 1.9 times the measured one."}, "notes": ["The moments are spins alone, and a site's is that within a sphere whose radius is about 0.4 of its atom's shortest bond.", "A label such as O1 counts that element's sites, in the structure's order.", "The values with spin–orbit coupling rest on a further run, with no atom moved and the spins started along c. All the others leave it out.", "Nearly all the compounds of Ra from which the hull is built are copies of like elements' compounds, so a missing competing phase is likelier than usual.", "In our tests on ten oxides and oxychlorides of divalent Cu, the gap in r²SCAN with a U missed measured ones by 0.4 eV on average, and was from 1.0 too narrow to 0.4 too wide."], "caution": "Some of these results are doubtful; see the notes after them.", "structure": {"cell": {"a": 6.145, "b": 6.655, "c": 10.245, "beta": 123.96}, "sites": [["Ra", "4e", 0.2827, 0.0658, 0.748], ["Cu", "2a", 0, 0, 0], ["O", "4e", 0.1434, 0.0249, 0.2246], ["O", "4e", 0.1896, 0.7454, 0.0364], ["O", "4e", 0.4533, 0.2547, 0.0587], ["H", "4e", 0.2698, 0.5808, 0.7879], ["H", "4e", 0.2765, 0.7426, 0.9805], ["H", "4e", 0.3585, 0.1419, 0.4804]], "relaxed_in": "r²SCAN+U (U = 3 eV on Cu)", "starting_structure": "a guess, made by putting other elements into another crystal's structure, with its cell estimated from like compounds, by learned potentials and a fit to DFT's volumes"}, "values": {"magnetic_order": "ferromagnetic", "kind_of_order_is_decided_in_this_method": false, "net_moment_μB_per_formula_unit": 1.0, "magnetisation_T": 0.067, "site_moments_μB": {"Cu": 0.7, "O1": 0.03, "O2": 0.03}, "with_spin_orbit": {"sizes_of_spin_moments_μB": {"Cu": 0.7}, "net_spin_moment_μB_per_formula_unit": 1.0}, "without_it_on_the_same_k_points": {"sizes_of_spin_moments_μB": {"Cu": 0.7}, "net_spin_moment_μB_per_formula_unit": 1.0}, "list_of_orders": [{"order": "spins opposed in half of the Cu–Cu pairs at 6.11 Å, none at 6.15 Å and all at 6.66 Å", "energy_meV_per_magnetic_atom": -0.1}, {"order": "spins opposed in half of the Cu–Cu pairs at 6.11 Å, all at 6.15 Å and all at 6.66 Å", "energy_meV_per_magnetic_atom": -0.1}, {"order": "spins opposed in all of the Cu–Cu pairs at 6.11 Å, all at 6.15 Å and none at 6.66 Å", "energy_meV_per_magnetic_atom": -0.1}, {"order": "spins opposed in all of the Cu–Cu pairs at 6.11 Å, none at 6.15 Å and none at 6.66 Å", "energy_meV_per_magnetic_atom": -0.1}, {"order": "parallel spins", "energy_meV_per_magnetic_atom": 0}]}, "ground_state": {"method": "r²SCAN+U", "program": "dft", "energy_above_hull_meV_per_atom": 0}, "notes_on_the_results": {"notes": ["By their coarse meshes of k-points, the list's energies can be several meV off.", "The lowest orders that were compared lie within 1 meV per magnetic atom of each other, so in this method the crystal would order only below about 10 K, if at all, unless other pairs of spins couple more strongly.", "The magnetic order is undecided, since the lowest states are too close to rank with confidence. One of them has opposed spins and no net moment, and the values are for another.", "No state is clearly lower than this one, of those found from nine collinear starts. The list's distances and energies, per Cu, are from rougher runs with fewer k-points, on the structure relaxed from parallel spins. With the two compared states relaxed and with the full k-points, the lowest of them lies 0.1 meV per Cu below this state, which is too little to count. The gap depends on the order: in r²SCAN+U and on the same k-points, another state, with opposed spins and no net moment, has a gap that is 0.09 eV wider. The list leaves out further states, from 0.0 up.", "The electrons with a U may settle in several states, and this is the lowest that a search found in this cell."]}}